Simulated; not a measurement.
{"formula": "Ba2Pd2Al3", "space_group": "C2/m", "property": "Bader charges", "method": {"name": "r²SCAN, with Bader's analysis of the density", "program": "our DFT code", "known_error": "In our tests on over 100 crystals, our DFT code's and VASP's mean charges of an element differed by 0.01 e in the median, and by about 0.3 e at most, in perchlorates, where our DFT code's match a calculation with all the electrons."}, "notes": ["Sites are numbered by element in the order of the structure's list, and are given only where an element's atoms differ by 0.05 e or more.", "A Bader charge is not an oxidation state: in a salt it's usually smaller, and in an alloy it also counts how the atoms share the space.", "Our own script averages the atoms' charges, and gives any maximum of the density on a bond between two like atoms of a non-metal or metalloid to those atoms.", "Electrons between the atoms, as in an electride, count as an atom's unless the density has a maximum there."], "structure": {"cell": {"a": 12.276, "b": 4.24, "c": 7.863, "beta": 123.33}, "sites": [["Ba", "4i", 0.3683, 0, 0.2393], ["Pd", "4i", 0.3759, 0, 0.7916], ["Al", "2a", 0, 0, 0], ["Al", "4i", 0.1642, 0, 0.428]], "relaxed_in": "r²SCAN", "starting_structure": "a calculated one from the Alexandria database"}, "values": {"mean_charges_e": {"Ba": 1.09, "Pd": -2.31, "Al": 0.81}, "charges_of_unlike_sites_e": {"Al1": 0.96, "Al2": 0.74}, "mean_basin_volumes_Å3": {"Ba": 29.0, "Pd": 31.2, "Al": 16.8}}, "ground_state": {"method": "r²SCAN", "program": "our DFT code", "energy_above_hull_meV_per_atom": 26, "magnetic_order": "none"}, "run_times": {"this_property": ["Our DFT code, r²SCAN single point with Bader charges (7 atoms, 540 k-points): 10 s on 16 vCPUs (AMD EPYC)."]}}